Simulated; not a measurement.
{"formula": "Hf2FeRh", "space_group": "Fm-3m", "property": "plasma frequency and Fermi velocity", "method": {"name": "r²SCAN", "program": "The DFT code and BoltzTraP2 26.3.1", "known_error": "In our tests on 28 metals, its plasma frequencies missed the measured ones by 13% in the median and were mostly too high, most of all in the magnets Fe and FeSn, at 1.7 and 2.6 times the measured."}, "notes": ["BoltzTraP2 interpolated the bands from 968 irreducible k-points. The sums over the Fermi surface are at 300 K, without spin–orbit coupling. The plasma frequency is Drude's, unscreened. All electrons are taken to have one mean free path λ, which isn't calculated. Correlations that make electrons heavier are left out.", "These are the figures of the magnetic order that is given, and can change much with that order.", "The remaining notes are on the crystal's structure and ground state.", "r²SCAN puts the magnetic metals Cr, Fe and Co too low in energy beside many of their compounds, so one that has been made can seem unstable, most of all where that element is among its competing phases.", "r²SCAN can give a metal moments that are too large, or that the real one lacks, and can choose the wrong order."], "caution": "The crystal's structure or ground state is in some doubt; see the notes after the results.", "values": {"plasma_frequency_eV": 4.27, "rms_fermi_velocity_1e5_m_per_s": 5.04, "resistivity_times_mean_free_path_1e-16_ohm_m2": 14.2}, "structure": {"cell": {"a": 6.424}, "sites": [["Hf", "8c", 0.25, 0.25, 0.25], ["Fe", "4a", 0, 0, 0], ["Rh", "4b", 0.5, 0.5, 0.5]], "relaxed_in": "r²SCAN", "starting_structure": "a calculated one from the Materials Project"}, "ground_state": {"method": "r²SCAN", "program": "dft", "energy_above_hull_meV_per_atom": 44, "magnetic_order": "antiferromagnetic", "kind_of_order_is_decided_in_this_method": false}, "notes_on_the_results": {"notes": ["On their own k-mesh, these sums have 0.45 states per eV and atom at the Fermi level.", "The remaining notes are on the crystal's structure and ground state.", "Another structure of this formula, one from Alexandria in space group P4/mmm, lies 29 meV per atom below the crystal.", "The magnetic order is undecided, since the lowest states are too close to rank with confidence.", "In its magnetic order, a distortion strains the crystal by up to 0.2%, which is averaged out in the structure that is given."]}, "run_times": {"this_property": ["r²SCAN single point with band energies, 8 runs (8 atoms, 1,728 k-points, spin-polarised): from 30 s (bands at 63 k-points) to 50 s (bands at 320 k-points) on 16 vCPUs (AMD EPYC), summing to 5.6 min.", "BoltzTraP2, band interpolation and Boltzmann transport, 4 runs (8 atoms, 14 bands): from 9 s (63 irreducible k-points) to 17 s (968 irreducible k-points) on 4 vCPUs (AMD EPYC), summing to 48 s.", "Together these used 93 vCPU-minutes."]}}